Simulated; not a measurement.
{"formula": "Zr2Ni4GaSb", "space_group": "P-3m1", "property": "Bader charges", "method": {"name": "r²SCAN, with Bader's analysis of the density", "program": "our DFT code", "known_error": "In our tests on over 100 crystals, our DFT code's and VASP's mean charges of an element differed by 0.01 e in the median, and by about 0.3 e at most, in perchlorates, where our DFT code's match a calculation with all the electrons."}, "notes": ["Sites are numbered by element in the order of the structure's list, and are given only where an element's atoms differ by 0.05 e or more.", "A Bader charge is not an oxidation state: in a salt it's usually smaller, and in an alloy it also counts how the atoms share the space.", "Our own script averages the atoms' charges, and gives any maximum of the density on a bond between two like atoms of a non-metal or metalloid to those atoms.", "Electrons between the atoms, as in an electride, count as an atom's unless the density has a maximum there.", "The values leave out spin–orbit coupling."], "structure": {"cell": {"a": 4.131, "c": 8.188}, "sites": [["Zr", "2d", "1/3", "2/3", 0.2412], ["Ni", "2d", "1/3", "2/3", 0.6011], ["Ni", "2d", "1/3", "2/3", 0.92], ["Ga", "1a", 0, 0, 0], ["Sb", "1b", 0, 0, 0.5]], "relaxed_in": "r²SCAN", "starting_structure": "a calculated one from the Open Quantum Materials Database"}, "values": {"mean_charges_e": {"Zr": 1.65, "Ni": -0.74, "Ga": 0.0, "Sb": -0.31}, "charges_of_unlike_sites_e": {"Ni1": -0.7, "Ni2": -0.79}, "mean_basin_volumes_Å3": {"Zr": 13.7, "Ni": 14.4, "Ga": 15.0, "Sb": 21.0}}, "ground_state": {"method": "r²SCAN", "program": "our DFT code", "energy_above_hull_meV_per_atom": 24, "magnetic_order": "none"}, "run_times": {"this_property": ["Our DFT code, r²SCAN single point with Bader charges (8 atoms, 882 k-points): 41 s on 4 vCPUs (AMD EPYC)."]}}